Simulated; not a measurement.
{"formula": "NbMoRhPt", "space_group": "Pmmm", "property": "electric field gradients and quadrupole couplings", "method": {"name": "r²SCAN", "program": "dft", "known_error": "These runs use's own PAW data, which differ from the ground state's."}, "notes": ["The gradients are for atoms at rest. Vzz is the tensor's principal value of largest size. A coupling is the size of eQVzz/h, for the isotope's tabulated quadrupole moment Q (Stone, IAEA, INDC(NDS)-0833, 2021).", "Spin–orbit coupling is left out, which can move the gradients at and beside Pt. In our tests it moved some heavy elements' by next to nothing, and Bi's in Bi₂Se₃ by over half.", "We haven't compared a gradient at Pt with measurement, so the known error doesn't cover it."], "caution": "Some of these results are doubtful; see the notes after them.", "values": {"sites": {"Nb": {"Vzz_1e21_V_per_m2": -0.91, "asymmetry": 0.43, "isotope": "93Nb", "quadrupole_coupling_size_MHz": 7.0, "highest_NQR_line_MHz": 1.15}, "Mo": {"Vzz_1e21_V_per_m2": 1.67, "asymmetry": 0.56, "isotope": "95Mo", "quadrupole_coupling_size_MHz": 0.888, "highest_NQR_line_MHz": 0.253}, "Rh": {"Vzz_1e21_V_per_m2": -1.29, "asymmetry": 0.74}, "Pt": {"Vzz_1e21_V_per_m2": -3.72, "asymmetry": 0.83, "Vzz_axis": "along c"}}}, "structure": {"cell": {"a": 3.906, "b": 3.919, "c": 3.999}, "sites": [["Nb", "1a", 0, 0, 0], ["Mo", "1f", 0.5, 0.5, 0], ["Rh", "1d", 0.5, 0, 0.5], ["Pt", "1g", 0, 0.5, 0.5]], "relaxed_in": "r²SCAN", "starting_structure": "a calculated one from the Alexandria database"}, "ground_state": {"method": "r²SCAN", "program": "dft", "energy_above_hull_meV_per_atom": 35, "magnetic_order": "none"}, "notes_on_the_results": {"notes": ["At Pt, a coarser mesh of k-points changes the gradient by 5%.", "By Löwdin's projections in the DFT code, Pt's d orbitals hold 8.78 electrons, and dxy + dx²−y² − (dxz + dyz)/2 − dz² is +0.02, with z along the axis of Vzz. These counts move charge from anions to cations, so they compare only between sites with like neighbours, and to about 0.03 electron. A positive imbalance makes Vzz more positive, but uneven p orbitals, which aren't counted, often outweigh it.", "The gradient at Pt is what is left of large parts that cancel.", "At Nb, Mo and Rh, a coarser mesh of k-points may change the gradient by up to a quarter, or by 0.04 × 10²¹ V/m² where it is small.", "Where the asymmetry is near 1, Vzz's sign and axis say little."]}, "run_times": {"this_property": ["r²SCAN single point with electric field gradients (4 atoms, 16,000 k-points): 3.1 min on 4 vCPUs (Intel Xeon).", "r²SCAN single point with electric field gradients on a coarser k-mesh as a check (4 atoms, 6,300 k-points): 2.1 min on 4 vCPUs (Intel Xeon).", "r²SCAN single point (4 atoms, 3,456 k-points): 23 s on 4 vCPUs (AMD EPYC).", "Together these used 22 vCPU-minutes."]}}